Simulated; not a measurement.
{"formula": "Ce4O3N", "space_group": "Pm-3m", "property": "magnetic ground state among collinear orders", "method": {"name": "r²SCAN", "program": "dft", "known_error": "On compounds of Ce, Yb and the actinides in our tests, it told rightly whether a magnet has a net moment or is an antiferromagnet in 29 of 41, and gave moments to 30 of 43 that have no magnetic order. Its competing phases and elements may have used any of our builds. Put on one zero, their energies agreed within 0.13 meV per atom in nine of ten, but about one magnetic run in fifty ended in another state."}, "notes": ["The moments are spins alone, and a site's is that within a sphere whose radius is about 0.4 of its atom's shortest bond.", "A label such as Ce1 counts that element's sites, in the structure's order.", "r²SCAN leaves the 4f electron of trivalent Ce at the Fermi level, which can make an insulator a metal. A partly filled 4f shell has several states in r²SCAN, and a calculation can end in one that is up to 0.1 eV per atom above the lowest.", "Without a U, r²SCAN can turn an insulating oxide or halide with moments into a metal.", "r²SCAN can give a metal moments that are too large, or that the real one lacks, and can choose the wrong order.", "The moment on Ce is the spin alone, without the orbital moment, which opposes the spin and is usually larger."], "caution": "Some of these results are doubtful; see the notes after them.", "structure": {"cell": {"a": 5.034}, "sites": [["Ce", "1a", 0, 0, 0], ["Ce", "3c", 0, 0.5, 0.5], ["O", "3d", 0.5, 0, 0], ["N", "1b", 0.5, 0.5, 0.5]], "relaxed_in": "r²SCAN", "starting_structure": "a calculated one from the Alexandria database"}, "values": {"magnetic_order": "antiferromagnetic", "kind_of_order_is_decided_in_this_method": true, "net_moment_μB_per_formula_unit": 0.0, "site_moments_μB": {"Ce1": [0.82, -0.82], "Ce2": [0.69, -0.69]}, "list_of_orders": [{"order": "the ground state's order (spins opposed in half of the Ce1–Ce2 pairs at 3.56 Å, all of the Ce1–Ce1 pairs at 5.03 Å and all of the Ce2–Ce2 pairs at 5.03 Å)", "energy_meV_per_magnetic_atom": -7.9}, {"order": "spins opposed in 2/3 of the Ce1–Ce2 pairs at 3.56 Å, 1/3 of the Ce1–Ce1 pairs at 5.03 Å and 1/3 of the Ce2–Ce2 pairs at 5.03 Å", "energy_meV_per_magnetic_atom": -5.5}, {"order": "spins opposed in 2/3 of the Ce1–Ce2 pairs at 3.56 Å, none of the Ce1–Ce1 pairs at 5.03 Å and none of the Ce2–Ce2 pairs at 5.03 Å", "energy_meV_per_magnetic_atom": -4.7}, {"order": "spins opposed in all of the Ce1–Ce2 pairs at 3.56 Å, none of the Ce1–Ce1 pairs at 5.03 Å and none of the Ce2–Ce2 pairs at 5.03 Å", "energy_meV_per_magnetic_atom": 0}]}, "ground_state": {"method": "r²SCAN", "program": "dft", "energy_above_hull_meV_per_atom": 10}, "notes_on_the_results": {"notes": ["By their coarse meshes of k-points, the list's energies can be several meV off.", "Spins are opposed in half of the Ce1–Ce2 pairs at 3.56 Å and in half of the Ce2–Ce2 pairs at 3.56 Å. The pairs that O or N bridges at over 140° are Ce–N–Ce at 5.03 Å (180°), all opposed; and Ce–O–Ce at 5.03 Å (180°), all opposed.", "This is the lowest state found from eight collinear starts. The list's distances and energies, per Ce, are from rougher runs with fewer k-points, on the structure relaxed from parallel spins. With the full k-points, and relaxed only where that promised a gain, this state lies 8.6 meV per Ce below the state that parallel spins led to. Relaxing this order promised next to no gain, so its structure is the one to which the parallel start relaxed. Some spins of a parallel start turned over by themselves, so there is no relaxed parallel state to compare with. The list leaves out further states, from +1.6 up."]}}